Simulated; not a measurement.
{"formula": "Ti4PtN2", "space_group": "Cmcm", "property": "optical response and colour of a metal", "method": {"name": "r²SCAN", "program": "dft", "known_error": "In our tests on 21 metals, its reflectance near 633 nm missed the measured one by 4 percentage points in the median, but by 19 to 28 in copper, TiN and AuAl₂, and in an earlier test by 38 in VN."}, "notes": ["The spectrum is that of independent particles, without local fields or spin–orbit coupling. The free electrons' damping isn't calculated, but taken as 0.1 eV. The transitions between bands are smeared by 0.1 eV, and their lifetimes, which would smooth peaks and dips, are left out.", "A reflectance is a flat surface's at normal incidence, and the colour is that of its mirror reflection in daylight. They and ε are means over polarisations. The film is free-standing and has that mean ε, and the sunlight is AM1.5G. The sphere is far smaller than the wavelength, and a value for a range is a mean over photon energy.", "The lowest plasmon is taken as the first energy at which ε₁ rises through zero with an ε₂ under 2, or under 5 if that zero is sharp. The strongest peak of energy loss can lie far higher. Over 8 eV ε₁ often grazes zero, so the plasmon can be many eV wide, and another zero could have counted. Its energy hasn't been tested against measurement."], "structure": {"cell": {"a": 3.072, "b": 10.404, "c": 10.959}, "sites": [["Ti", "4a", 0, 0, 0], ["Ti", "4c", 0, 0.4138, 0.25], ["Ti", "8f", 0, 0.2605, 0.6038], ["Pt", "4c", 0, 0.1082, 0.25], ["N", "8f", 0, 0.3663, 0.0591]], "relaxed_in": "r²SCAN", "starting_structure": "a calculated one from the Alexandria database"}, "values": {"unscreened_plasma_energy_of_free_electrons_eV": 3.59, "least_unscreened_plasma_energy_over_polarisations_eV": 2.32, "polarisation_of_plasmon_and_onset": "along a", "lowest_plasmon_eV": 11.63, "interband_onset_eV": null, "reflectance_percent": {"450 nm": 49, "550 nm": 50, "633 nm": 56, "650 nm": 56}, "permittivity_at_633_nm": {"ε1": -2.2, "ε2": 20}, "interband_ε2": {"0.5 eV": 67, "0.75 eV": 49, "1 eV": 37, "1.25 eV": 30, "1.5 eV": 25, "2 eV": 19, "3 eV": 13, "5 eV": 9.6}, "plasmonic_quality_−ε1/ε2_at_633_nm": 0.11, "colour_CIELAB": {"L*": 77, "a*": 3, "b*": 2, "C*": 4}, "sunlight_absorbed_by_an_opaque_piece_percent": 42, "daylight_through_a_10_nm_film_percent": 27, "width_of_hyperbolic_range_eV": 0.0, "absorption_of_a_small_sphere_in_water_um2_per_um3": {"400 to 700 nm": 16, "700 to 1350 nm": 4.5}, "mean_interband_ε2_from_800_to_2500_nm": 40}, "ground_state": {"method": "r²SCAN", "program": "dft", "energy_above_hull_meV_per_atom": 50, "magnetic_order": "none"}, "notes_on_the_results": {"notes": ["The free electrons' plasma energy is 3.59 eV (4.7 along a, 3.3 along b and 2.3 along c). The plasmon is given for light polarised along a, where the crystal conducts best. That polarisation's ε₁ first rises through zero at 2.70 eV, but with an ε₂ of 12 that is too damped to count as a plasmon. The lowest zero that is sharp, or has little loss, is the plasmon at 11.63 eV.", "For light polarised along a, the ε₂ of the transitions between bands is already over 1 at 0.3 eV, the lowest energy that is looked at, so no onset is given. A clear window, in which it stays under 1 just above the plasmon, is looked for only where the plasmon lies under 5 eV.", "At 633 nm, depending on the polarisation, it reflects 55% along a, 54% along b and 58% along c, a contrast of 4 points.", "The absorption of a small sphere of it in water has no strong, clear peak between 0.5 and 5 eV, but rises to 45 μm² per μm³ by 5 eV. The sphere's plasmon needs ε₁ near −3.5 and a small ε₂.", "From 0.42 eV to 1.92 eV, ε₁ is negative for one polarisation and positive for another, and that is the widest of several such stretches. But to count as hyperbolic it has to be larger in size than ε₂ in both, and no such range is 0.05 eV wide. Within that stretch it comes nearest at 1.00 eV, where ε is −40 + 43i along a, −2.0 + 47i along b and 20 + 25i along c."]}, "run_times": {"this_property": ["r²SCAN single point with independent-particle optics (14 atoms, 384 k-points, 192-point k-mesh for the optics, 185 bands, k·p interpolation between the k-points): 3.5 min on 4 vCPUs (AMD EPYC)."]}}